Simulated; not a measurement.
{"formula": "Y8BiAs3Te4", "space_group": "R-3m", "property": "electric field gradients and quadrupole couplings", "method": {"name": "r²SCAN+rVV10", "program": "dft", "known_error": "In our tests on 74 crystals, 83 quadrupole couplings of various elements lay typically 10% from the measured ones, and within 25% four times in five, though small ones can be far off."}, "notes": ["The gradients are for atoms at rest. Vzz is the tensor's principal value of largest size. A coupling is the size of eQVzz/h, for the isotope's tabulated quadrupole moment Q (Stone, IAEA, INDC(NDS)-0833, 2021, and for Bi arXiv:2503.19488). A site's number counts its element's sites in the structure's order. The gradients are calculated with harder PAW data than usual, which can change the gradients at elements other than Bi by about a tenth.", "Spin–orbit coupling is left out, which can move the gradients at and beside Bi and Te. In our tests it moved some heavy elements' by next to nothing, and Bi's in Bi₂Se₃ by over half."], "caution": "Some of these results are doubtful; see the notes after them.", "structure": {"cell": {"a": 8.492, "c": 21.184}, "sites": [["Y", "6c", 0, 0, 0.2611], ["Y", "18h", 0.1589, 0.8411, 0.5916], ["Bi", "3a", 0, 0, 0], ["As", "9e", 0.5, 0, 0], ["Te", "3b", 0, 0, 0.5], ["Te", "9d", 0.5, 0, 0.5]], "relaxed_in": "r²SCAN+rVV10", "starting_structure": "a calculated one from the Alexandria database"}, "values": {"sites": {"Y1": {"Vzz_1e21_V_per_m2": -0.07, "asymmetry": 0.0}, "Y2": {"Vzz_1e21_V_per_m2": -0.72, "asymmetry": 0.56}, "Bi": {"Vzz_1e21_V_per_m2": 2.73, "asymmetry": 0.0, "Vzz_axis": "along c", "isotope": "209Bi", "quadrupole_coupling_size_MHz": 27.9, "highest_NQR_line_MHz": 4.64}, "As": {"Vzz_1e21_V_per_m2": -0.85, "asymmetry": 0.92, "isotope": "75As", "quadrupole_coupling_size_MHz": 6.4, "highest_NQR_line_MHz": 3.63}, "Te1": {"Vzz_1e21_V_per_m2": 2.29, "asymmetry": 0.0}, "Te2": {"Vzz_1e21_V_per_m2": -2.75, "asymmetry": 0.21}}}, "ground_state": {"method": "r²SCAN+rVV10", "program": "dft", "energy_above_hull_meV_per_atom": 27, "magnetic_order": "none"}, "notes_on_the_results": {"notes": ["By Löwdin's projections, Bi's p orbital along the axis of Vzz holds 1.33 electrons, and the two across it 1.31 each on average. These counts move charge from anions to cations, so they compare only between sites with like neighbours, and to about 0.03 electron. In our tests an imbalance of under 0.2 electron followed the gradient poorly.", "At Y1, Y2, As, Te1 and Te2, a coarser mesh of k-points may change the gradient by up to a quarter, or by 0.04 × 10²¹ V/m² where it is small.", "Where the asymmetry is near 1, Vzz's sign and axis say little."]}, "run_times": {"this_property": ["r²SCAN+rVV10 single point with electric field gradients, 2 runs (16 atoms, 800 eV cutoff): 37 s (6×6×6 k-mesh) and 57 s (432 k-points) on 16 vCPUs (AMD EPYC).", "r²SCAN+rVV10 single point (16 atoms, 8×8×8 k-mesh): 45 s on 16 vCPUs (AMD EPYC).", "Together these used 37 vCPU-minutes."]}}